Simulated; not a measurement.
{"formula": "Sb2TeSe2", "space_group": "R-3m", "property": "point defect", "of": {"defect": "Te vacancy"}, "method": {"name": "HSE06 supercell at one k-point, with the atoms held where r²SCAN+rVV10 left them after a search in PBEsol, and corrected for its size", "program": "VASP 6.6.1, with our DFT code for the band gap and the permittivities, and pydefect 0.10.1 for the correction", "known_error": "Seven anion vacancies' levels were 0.5 eV from measured ones on average."}, "notes": ["Charges from +2 to 0 were calculated, in a supercell of 50 atoms whose images lie 10.9 Å apart. There, at one mean-value k-point, away from Γ, VASP relaxed seven defect structures with PBEsol, and then, with r²SCAN+rVV10, the best at each charge that the defect held. A relaxation stops, often at its first step in the second functional, once it is predicted to gain under 4 meV more in the first or 8 meV in the second, and that gain is counted. One that runs out of steps may have up to 50 meV left. The size correction (after Kumagai and Oba) uses a static permittivity of 21 to over 200 by axis.", "The remaining notes are on the crystal's structure and ground state.", "Without spin–orbit coupling, a narrow gap in r²SCAN+rVV10 of a compound of Sb, Te, Hg or Tl can be too wide as well as too narrow.", "With spin–orbit coupling a gap in r²SCAN+rVV10 is usually too narrow, so it needn't be nearer the real one than the gap without."], "caution": "Some of these results are doubtful; see the notes after them.", "values": {"host_band_gap_eV": 0.73}, "structure": {"cell": {"a": 4.117, "c": 29.584}, "sites": [["Sb", "6c", 0, 0, 0.403], ["Te", "3a", 0, 0, 0], ["Se", "6c", 0, 0, 0.2131]], "relaxed_in": "r²SCAN+rVV10", "starting_structure": "a calculated one from the Materials Project"}, "ground_state": {"method": "r²SCAN+rVV10", "program": "our DFT code", "energy_above_hull_meV_per_atom": 47, "magnetic_order": "none"}, "notes_on_the_results": {"notes": ["VASP then ran HSE06 on two of the defect's structures and on the perfect cell, with the atoms held. Those are the states that were stable in r²SCAN or might become so, and the hybrid hasn't tested any other charge. The valence-band top is the perfect cell's highest level, moved by r²SCAN's step from its k-point to the true top, and the gap of 0.7 eV is HSE06's by our DFT code. These values leave out spin–orbit coupling, which narrows the ground state's gap by 0.16 eV.", "As the Fermi level rises through the gap, the defect's charge seems to go from +2 to 0. (+2/0) isn't settled: at a charge of +1, not every starting structure settled in the search for a distortion that traps its electron. Whatever that state's energy, the charges +2 and 0 cross 0.44 eV above the valence-band top and 0.28 eV below the conduction-band bottom. The charge of 0 may not be stable at all, since the state at a charge of +1 may lie lower. No negative state was found to be stable in the gap.", "Counting from the valence-band top, the study from r²SCAN+rVV10's energies, in the same gap, has (+2/0) unsettled at 0.35 eV.", "At a charge of +2, its 6 nearest Sb (at first 3.15 Å away) move by under 0.05 Å on average. At a charge of 0, its 6 nearest Sb (at first 3.15 Å away) move by up to 0.1 Å outwards and 0.5 Å inwards.", "No run was made at a negative charge, since the search stops where PBEsol shows no level of the defect's own for more electrons, so such a state isn't ruled out. Not every starting structure settled in the search for a distortion that traps an electron at a charge of +2, so a lower state at a charge of +1 may have been missed.", "The remaining notes are on the crystal's structure and ground state.", "Another structure of this formula, one from the Materials Project in space group R3m, lies 38 meV per atom below the crystal."]}, "run_times": {"this_property": ["Our DFT code, r²SCAN single point, 2 runs (5 atoms): 4 s (100 k-points) and 5 s (338 k-points) on 4 vCPUs (AMD EPYC).", "Our DFT code, r²SCAN single point with band energies, 4 runs (5 atoms): from 5 s (144 k-points, bands at 4 k-points) to 10 s (200 k-points, bands at 104 k-points) on 4 vCPUs (AMD EPYC), summing to 28 s.", "Our DFT code, HSE06 single point with band energies (5 atoms, 121 k-points, bands at 7 k-points): 2.0 min on 16 vCPUs (AMD EPYC).", "Our DFT code, r²SCAN DFPT Γ-point phonons, permittivity and Born charges with their ground state (5 atoms, 338 k-points, 3,136-point k-mesh for the density and further k-points of its own for the field's response): 78 s on 16 vCPUs (AMD EPYC).", "Our DFT code, r²SCAN DFPT Γ-point phonons with their ground state (5 atoms, 1,058 k-points): 43 s on 16 vCPUs (AMD EPYC).", "pydefect, finite-size charge corrections, 6 runs: 2 to 4 s each on 4 vCPUs (AMD EPYC), summing to 18 s.", "Its runs, timed or not, include those on the perfect crystal, and the semilocal search for the defect's structures."]}}